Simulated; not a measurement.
{"material": "amorphous Si₅₈H₄₂ at 1.818 g/cm³", "family": "covalent amorphous films", "design": {"base": "Si", "second": "H", "second_percent": 42, "third": null, "third_percent": 0, "fourth": null, "fourth_percent": 0, "packing": 87}, "nominal_atomic_percent": {"H": 42.0, "Si": 58.0}, "method": "One cell of this glass, which learned potentials quenched from the melt and DFT then relaxed. One cell's values scatter about the glass's. Springs hindered gas molecules from forming while it was hot, and where there is Si they also hinder any O from bonding to C or H. The density is an input. So fast a quench leaves far more dangling bonds than a real film has, and the composition may really crystallise or unmix. VASP then calculated the cells in r²SCAN+rVV10 at one k-point, without spin. A cell counts as relaxed if no force is over 0.15 eV/Å. A learned potential proposes how the ions follow a strain or a field, and directions in which it slides are pinned. That can leave one cell's modulus a fifth too high. The moduli are Voigt's averages, an upper bound. Neighbours are counted within 0.4 Å of the sum of their covalent radii but not across four-membered rings, and their means are over the atoms other than hydrogen. The mean bond length averages each kind of bond's median, and leaves out bonds to hydrogen. The formation energy is from the elements' crystals and molecules, whose runs had their own cutoff and k-meshes, with no correction. The electrons' responses are plain r²SCAN's. The spectrum is of independent electrons on a finer mesh, with the empty bands raised by HSE06's shift. The index is at 633 nm, from ε∞ in a finite field, with that spectrum's dispersion. A defect's absorption can pull a cell's index below √ε∞.", "check_against_measurements": {"summary": "Against measurements on deposited films, at their measured densities, this method's mean error, and its root-mean-square error in a change, were: Young's modulus 15% high and 31% (9 cases, and 4 with no value); index 31% high and 76% (10 cases, and 7 with no value); dielectric constant κ 4% low and 23% (13 cases, and 1 with no value). Over amorphous materials of all sorts, they were 1% high and 2% for 50 bond lengths, and 1% high and 13% for 53 coordination numbers. The index did no better than predicting no change. No formation energy or thermal conductivity was compared.", "properties": {"Young's modulus": {"bar": "missed, with an error in a change of 31%, against a bar of 22% and 143% for predicting no change", "least_change_taken_as_resolved": "37%"}, "dielectric constant κ": {"bar": "missed, with an error in a change of 23%, against a bar of 15% and 40% for predicting no change", "least_change_taken_as_resolved": "27%"}, "mean bond length": {"bar": "missed, with an error in a change of 2.7% among films, against a bar of 2% and 22% for predicting no change", "least_change_taken_as_resolved": "4%"}, "mean coordination number": {"bar": "missed, with an error in a change of 13% (15% among films), against a bar of 10% and 69% for predicting no change", "least_change_taken_as_resolved": "17%"}}, "failed": {"refractive index": "an error in a change of 76%, against a bar of 3.5% and 18% for predicting no change"}}, "atoms_in_the_cell": {"H": 60, "Si": 83}, "density_g_per_cm3": 1.818, "youngs_modulus_gpa": 50.532, "mean_coordination": 3.988, "mean_bond_length_angstrom": 2.339, "formation_energy_ev_per_atom": 0.178, "pressure_gpa": 1.533, "static_dielectric_constant": 9.419, "refractive_index": 2.936, "bulk_modulus_gpa": 36.386, "shear_modulus_gpa": 19.917, "electronic_dielectric_constant": 8.028, "hse06_gap_between_levels_at_gamma_ev": 0.725, "failures": [], "structure_from_the_learned_potential": {"cubic_cell_side_angstrom": 12.975, "positions_angstrom": {"H": [[0.409, 4.871, 9.871], [4.437, 12.052, 7.291], [3.221, 4.024, 7.697], [12.607, 0.704, 5.713], [1.161, 9.378, 4.728], [9.912, 11.551, 8.081], [2.053, 11.983, 2.675], [11.774, 7.724, 5.368], [7.976, 9.289, 4.153], [9.019, 8.96, 12.13], [11.3, 2.38, 5.005], [6.197, 10.818, 11.957], [6.629, 11.289, 3.762], [4.599, 10.373, 10.076], [6.921, 0.341, 2.32], [11.472, 8.123, 2.18], [9.708, 10.819, 11.767], [1.832, 5.091, 6.368], [10.662, 5.498, 5.904], [7.349, 10.251, 9.493], [7.419, 6.333, 10.389], [3.88, 5.734, 5.066], [2.713, 0.494, 7.99], [2.017, 6.142, 10.766], [12.448, 2.892, 10.581], [7.005, 9.658, 0.889], [0.529, 7.343, 6.4], [7.217, 3.445, 5.273], [1.501, 6.196, 4.247], [12.595, 5.425, 5.522], [12.563, 2.874, 6.681], [6.44, 8.832, 2.904], [7.233, 10.588, 5.974], [3.84, 9.572, 0.771], [10.867, 0.538, 7.106], [11.743, 6.256, 2.195], [6.905, 8.694, 11.224], [12.804, 11.988, 10.652], [8.84, 11.095, 4.412], [3.617, 11.731, 11.714], [7.476, 0.856, 4.213], [8.497, 0.086, 6.653], [2.076, 10.321, 11.364], [12.265, 12.0, 8.246], [4.798, 9.68, 8.082], [2.909, 12.842, 1.155], [6.473, 8.102, 8.965], [2.688, 7.723, 1.821], [4.779, 12.226, 2.289], [2.588, 1.346, 6.181], [8.713, 11.97, 9.988], [1.949, 5.846, 0.85], [6.286, 7.169, 6.854], [3.515, 9.48, 4.054], [5.193, 7.979, 4.823], [10.937, 10.981, 10.049], [0.511, 10.286, 1.759], [3.475, 1.908, 9.333], [6.056, 7.06, 12.169], [8.419, 9.732, 7.117]], "Si": [[3.664, 9.149, 7.283], [12.877, 3.324, 2.154], [3.378, 0.796, 5.039], [6.952, 10.994, 0.245], [9.197, 8.464, 7.184], [12.371, 8.898, 12.096], [4.529, 9.27, 5.121], [3.521, 2.816, 3.863], [1.43, 9.047, 10.941], [8.905, 1.017, 3.833], [6.324, 5.573, 3.173], [5.931, 12.656, 1.456], [2.203, 4.495, 0.28], [1.005, 5.12, 5.147], [7.868, 4.732, 7.75], [5.155, 4.264, 9.958], [7.237, 6.817, 0.436], [0.154, 1.067, 4.366], [1.233, 3.128, 4.039], [0.895, 10.708, 5.352], [9.53, 4.117, 10.746], [5.104, 12.804, 6.184], [3.067, 1.095, 0.335], [10.327, 10.871, 1.791], [9.691, 1.769, 1.801], [9.285, 7.753, 12.948], [7.331, 4.647, 1.248], [9.828, 1.755, 10.692], [11.208, 6.771, 12.101], [11.746, 3.292, 7.85], [3.928, 8.124, 1.109], [0.192, 3.431, 12.795], [9.026, 8.27, 3.932], [4.439, 6.888, 12.181], [10.08, 8.605, 1.969], [3.117, 7.05, 8.186], [1.005, 1.277, 12.249], [1.781, 12.42, 4.064], [5.896, 0.398, 10.582], [3.572, 3.03, 1.581], [12.423, 0.015, 0.438], [6.111, 11.013, 5.118], [0.783, 7.107, 7.845], [11.892, 1.215, 2.399], [8.146, 0.356, 9.833], [4.229, 4.605, 12.05], [11.531, 10.929, 5.396], [8.13, 6.23, 4.451], [10.045, 4.979, 4.647], [1.738, 10.523, 7.556], [7.709, 6.756, 6.653], [9.985, 11.885, 3.887], [2.342, 12.369, 8.893], [12.409, 10.659, 0.793], [10.198, 0.694, 12.758], [9.459, 3.06, 7.322], [5.916, 7.65, 2.187], [9.167, 11.611, 12.899], [0.352, 9.175, 8.864], [5.954, 1.72, 7.243], [10.699, 8.74, 5.475], [0.576, 0.222, 10.203], [4.954, 2.066, 9.318], [11.947, 1.839, 9.645], [10.633, 6.097, 9.922], [11.332, 9.556, 10.066], [9.607, 4.035, 1.41], [9.843, 2.728, 5.078], [5.603, 3.31, 0.423], [9.621, 8.137, 9.387], [11.087, 12.069, 7.357], [4.308, 5.031, 7.934], [7.423, 8.812, 9.852], [4.782, 4.623, 4.651], [7.405, 4.88, 10.055], [11.273, 4.952, 2.724], [4.17, 11.767, 10.334], [10.988, 4.483, 12.574], [2.907, 7.32, 10.506], [6.177, 3.834, 6.345], [8.162, 1.134, 7.661], [5.339, 1.116, 12.702], [12.507, 5.341, 8.759]]}}, "structure_relaxed_by_dft": {"cubic_cell_side_angstrom": 12.975, "positions_angstrom": {"H": [[0.418, 4.873, 9.932], [4.409, 12.043, 7.313], [2.966, 4.11, 8.028], [12.644, 0.65, 5.732], [1.184, 9.379, 4.709], [9.928, 11.51, 8.086], [2.069, 11.973, 2.653], [11.831, 7.686, 5.189], [7.94, 9.256, 4.267], [9.001, 8.956, 12.104], [11.329, 2.341, 5.047], [6.111, 10.851, 11.938], [6.657, 11.315, 3.801], [4.57, 10.376, 10.067], [7.0, 0.31, 2.298], [11.382, 8.096, 2.183], [9.667, 10.784, 11.786], [1.872, 5.099, 6.376], [10.665, 5.495, 5.969], [7.393, 10.269, 9.279], [7.472, 6.34, 10.397], [3.94, 5.785, 5.03], [2.694, 0.541, 7.96], [2.042, 6.175, 10.829], [12.358, 2.883, 10.623], [6.948, 9.65, 0.847], [0.477, 7.394, 6.458], [7.327, 3.38, 5.22], [1.486, 6.186, 4.238], [12.6, 5.421, 5.565], [12.62, 2.896, 6.682], [6.539, 8.799, 2.86], [7.219, 10.565, 6.046], [3.959, 9.645, 0.785], [10.867, 0.511, 7.074], [11.831, 6.237, 2.2], [6.946, 8.852, 11.157], [12.801, 11.984, 10.639], [8.83, 11.062, 4.483], [3.582, 11.786, 11.684], [7.453, 0.882, 4.259], [8.519, 0.113, 6.61], [2.053, 10.372, 11.415], [12.307, 11.975, 8.199], [4.791, 9.738, 8.051], [2.947, 12.711, 1.082], [6.466, 8.076, 8.954], [2.685, 7.829, 1.774], [4.79, 12.313, 2.362], [2.549, 1.345, 6.177], [8.738, 11.926, 9.996], [2.02, 5.813, 0.95], [6.314, 7.207, 6.813], [3.51, 9.571, 4.038], [5.179, 8.008, 4.749], [10.888, 10.995, 10.082], [0.399, 10.282, 1.842], [3.481, 1.908, 9.36], [6.035, 7.198, 12.049], [8.526, 9.705, 7.012]], "Si": [[3.658, 9.161, 7.273], [12.846, 3.275, 2.158], [3.385, 0.795, 5.055], [6.879, 11.0, 0.226], [9.276, 8.417, 7.129], [12.358, 8.906, 12.117], [4.519, 9.299, 5.099], [3.506, 2.816, 3.882], [1.438, 9.085, 10.984], [8.889, 1.009, 3.866], [6.358, 5.528, 3.156], [5.93, 12.684, 1.479], [2.264, 4.484, 0.312], [1.011, 5.12, 5.17], [7.834, 4.711, 7.745], [5.12, 4.319, 9.932], [7.206, 6.791, 0.407], [0.161, 1.051, 4.38], [1.214, 3.124, 4.055], [0.887, 10.709, 5.328], [9.522, 4.109, 10.748], [5.102, 12.802, 6.222], [3.077, 1.015, 0.337], [10.228, 10.844, 1.79], [9.681, 1.751, 1.831], [9.263, 7.738, 12.903], [7.349, 4.611, 1.209], [9.809, 1.735, 10.665], [11.211, 6.761, 12.093], [11.779, 3.307, 7.839], [3.973, 8.191, 1.13], [0.232, 3.437, 12.822], [8.978, 8.245, 3.956], [4.455, 6.948, 12.191], [9.985, 8.569, 1.962], [3.119, 7.067, 8.197], [1.015, 1.263, 12.252], [1.808, 12.418, 4.042], [5.906, 0.387, 10.564], [3.558, 2.943, 1.607], [12.397, 0.012, 0.437], [6.123, 11.016, 5.155], [0.783, 7.133, 7.891], [11.873, 1.164, 2.427], [8.143, 0.299, 9.814], [4.269, 4.653, 12.05], [11.523, 10.911, 5.364], [8.152, 6.169, 4.455], [10.096, 4.965, 4.68], [1.722, 10.532, 7.543], [7.725, 6.737, 6.65], [9.946, 11.857, 3.892], [2.335, 12.4, 8.855], [12.34, 10.659, 0.827], [10.159, 0.693, 12.761], [9.475, 3.069, 7.347], [5.941, 7.618, 2.194], [9.103, 11.61, 12.886], [0.356, 9.205, 8.91], [5.963, 1.726, 7.261], [10.755, 8.689, 5.396], [0.57, 0.229, 10.196], [4.96, 2.092, 9.337], [11.932, 1.839, 9.634], [10.631, 6.085, 9.905], [11.318, 9.577, 10.084], [9.632, 4.028, 1.446], [9.879, 2.711, 5.102], [5.582, 3.306, 0.43], [9.634, 8.135, 9.354], [11.094, 12.04, 7.344], [4.19, 4.99, 7.897], [7.435, 8.861, 9.763], [4.794, 4.617, 4.671], [7.383, 4.887, 10.055], [11.307, 4.961, 2.754], [4.148, 11.785, 10.303], [11.006, 4.459, 12.583], [2.91, 7.364, 10.502], [6.234, 3.779, 6.262], [8.173, 1.125, 7.656], [5.347, 1.121, 12.682], [12.541, 5.337, 8.79]]}}, "run_times": ["melt and quenches on learned NEPs in LAMMPS, and an anneal on PET-MAD-S 1.6, 6 runs (142 to 143 atoms): 5,023 to 6,261 s each on 4 vCPUs (AMD EPYC).", "r²SCAN+rVV10 relaxation in VASP, 6 runs (142 to 143 atoms): 324 to 742 s each on 16 vCPUs (AMD EPYC, Intel Xeon).", "r²SCAN response to a field in VASP, 4 runs (143 atoms): 467 to 2,133 s each on 16 vCPUs (AMD EPYC, Intel Xeon).", "r²SCAN+rVV10 force constants in VASP, 4 runs (143 atoms): 679 to 1,738 s each on 16 vCPUs (AMD EPYC).", "r²SCAN+rVV10 elastic constants in VASP, 6 runs (142 to 143 atoms): 483 to 1,481 s each on 16 vCPUs (AMD EPYC, Intel Xeon).", "HSE06 levels in VASP, 4 runs (143 atoms): 92 to 120 s each on 16 vCPUs (AMD EPYC).", "r²SCAN optical spectrum in VASP, 4 runs (143 atoms): 398 to 593 s each on 16 vCPUs (AMD EPYC)."]}